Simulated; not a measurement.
{"formula": "Ba3Ti3O6(BO3)2", "space_group": "P-62m", "property": "lattice thermal conductivity", "of": {"temperature_K": 300}, "method": {"name": "harmonic phonons by finite displacements in r²SCAN", "program": "Our DFT code for the forces and phonopy 4.13 for the interpolation, with our own scripts for the force constants and sums", "known_error": "In our tests of r²SCAN, 11 of 136 crystals with a measured structure had an imaginary mode, and in 7 crystals whose lowest mode was at 20i to 73i cm⁻¹, VASP's lay within 9 cm⁻¹ of it."}, "notes": ["The remaining notes are on the crystal's structure and ground state.", "The gap in r²SCAN is typically 20 to 30% too narrow, by our tests."], "structure": {"cell": {"a": 8.8, "c": 3.814}, "sites": [["Ba", "3f", 0.4041, 0, 0], ["Ti", "3g", 0.7657, 0, 0.5], ["B", "2d", "1/3", "2/3", 0.5], ["O", "3f", 0.7363, 0, 0], ["O", "3g", 0.1855, 0, 0.5], ["O", "6k", 0.1858, 0.6813, 0.5]], "relaxed_in": "r²SCAN", "starting_structure": "a measured one from the Crystallography Open Database"}, "values": {"conductivity_W_per_m_K": null}, "ground_state": {"method": "r²SCAN", "program": "our DFT code", "energy_above_hull_meV_per_atom": 14, "magnetic_order": "none"}, "notes_on_the_results": {"notes": ["No conductivity was calculated, since the Boltzmann equation needs every phonon to be real.", "There are imaginary modes at 4 of the 4 wavevectors that were calculated. The lowest calculated mode is 162i cm⁻¹ at M. It has 57% of its kinetic energy on Ti and 43% on O, and moves the atoms mostly along c. So the crystal would distort at 0 K, unless zero-point motion prevents it. Heat can make such a structure stable, which harmonic phonons can't show."]}, "run_times": {"this_property": ["Our DFT code, r²SCAN single point (20 atoms, 96 k-points): 25 s on 4 vCPUs (AMD EPYC).", "Our DFT code, r²SCAN single point, 58 runs: from 11 s (20 atoms, 96 k-points) to 60 s (40 atoms, 48 k-points) on 16 vCPUs (AMD EPYC), summing to 28 min.", "Our DFT code, r²SCAN DFPT permittivity and Born charges with their ground state (20 atoms, 63 k-points, further k-points of its own for the field's response): 19 s on 16 vCPUs (AMD EPYC).", "phonopy, phonon spectrum and thermal properties from given force constants (20 atoms): 4 s on 4 vCPUs (AMD EPYC).", "phonopy, phonon density of states from given force constants (20 atoms): 3 s on 4 vCPUs (AMD EPYC).", "Together these used 7.5 vCPU-hours."]}}